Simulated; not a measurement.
{"formula": "Pd5In2Bi", "space_group": "I4/mmm", "property": "plasma frequency and Fermi velocity", "method": {"name": "r²SCAN", "program": "The DFT code and BoltzTraP2 26.3.1", "known_error": "In our tests on 28 metals, its plasma frequencies missed the measured ones by 13% in the median and were mostly too high, most of all in the magnets Fe and FeSn, at 1.7 and 2.6 times the measured."}, "notes": ["BoltzTraP2 interpolated the bands from 153 irreducible k-points. The sums over the Fermi surface are at 300 K, without spin–orbit coupling. The plasma frequency is Drude's, unscreened. All electrons are taken to have one mean free path λ, which isn't calculated. Correlations that make electrons heavier are left out."], "caution": "The crystal's structure or ground state is in some doubt; see the notes after the results.", "values": {"plasma_frequency_eV": 5.38, "rms_fermi_velocity_1e5_m_per_s": 7.2, "resistivity_times_mean_free_path_1e-16_ohm_m2": 12.7, "lowest_plasma_frequency_eV": 4.3, "highest_plasma_frequency_eV": 5.84, "resistivity_times_mean_free_path_along_best_axis_1e-16_ohm_m2": 11.1, "resistivity_times_mean_free_path_along_worst_axis_1e-16_ohm_m2": 18.4}, "structure": {"cell": {"a": 4.692, "c": 12.743}, "sites": [["Pd", "2a", 0, 0, 0], ["Pd", "8g", 0, 0.5, 0.1291], ["In", "4e", 0, 0, 0.2377], ["Bi", "2b", 0, 0, 0.5]], "relaxed_in": "r²SCAN", "starting_structure": "a calculated one from the Alexandria database"}, "ground_state": {"method": "r²SCAN", "program": "dft", "energy_above_hull_meV_per_atom": 100, "magnetic_order": "none"}, "notes_on_the_results": {"notes": ["The plasma frequency is 5.84 eV in the ab plane and 4.30 along c, with a root mean square of 5.38. On their own k-mesh, these sums have 0.37 states per eV and atom at the Fermi level.", "The resistivity times λ is 11.1 × 10⁻¹⁶ Ω m² in the ab plane and 18.4 along c, with a harmonic mean of 12.7.", "The remaining notes are on the crystal's structure and ground state.", "The crystal's relaxation moved far from the starting structure."]}, "run_times": {"this_property": ["r²SCAN single point with band energies, 2 runs (8 atoms, 400 k-points): 24 s (bands at 60 k-points) and 35 s (bands at 153 k-points) on 4 vCPUs (Intel Xeon).", "r²SCAN single point with band energies (8 atoms, 400 k-points, bands at 320 k-points): 9 s on 16 vCPUs (AMD EPYC).", "BoltzTraP2, band interpolation and Boltzmann transport, 2 runs (8 atoms, 5 bands): 8 s (153 irreducible k-points) and 9 s (60 irreducible k-points) on 4 vCPUs (AMD EPYC).", "Together these used 7.5 vCPU-minutes."]}}